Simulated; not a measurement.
{"formula": "FeSO4·H2O", "space_group": "C2/c", "property": "magnetic ordering temperature, exchange couplings and magnons", "method": {"name": "r²SCAN+U (U = 2.5 eV on Fe) fit to collinear orders' energies, with a classical Monte Carlo", "program": "The DFT code and UppASD 6.0.2", "known_error": "On oxides and fluorides with a U it was mostly too low, and came within a quarter of the measured ordering temperature for 7 of 9 in our first test but only 1 of 11 in a second, where it gave 0.1 to 2 times the measured one, and it was far too high for a ferromagnetic iodide."}, "notes": ["The couplings are from the energies of collinear orders, with the relaxed crystal held. 16 runs were made, in cells of up to 36 atoms. The k-meshes have 30 to 63 points.", "The magnons are from linear spin-wave theory without anisotropy.", "The Curie–Weiss temperature is much rougher than an ordering temperature, and can have the wrong sign where couplings compete.", "A coupling's neighbours are the number of such pairs that an atom of its first site has, on average.", "With the same couplings, quantum spins S would have mean-field and Curie–Weiss temperatures (S + 1)/S times as large as these classical ones.", "With a U the couplings and magnons may still be too strong. Classical spins order too low, which can hide that in the temperature.", "The remaining notes are on the crystal's structure and ground state.", "In our tests on oxides, the gap in r²SCAN with a U missed measured ones by 0.5 eV on average, and was about as often too wide as too narrow.", "r²SCAN+U can choose the wrong magnetic order, or give one to a crystal that really has none."], "structure": {"cell": {"a": 6.983, "b": 7.675, "c": 7.635, "beta": 116.04}, "sites": [["Fe", "4c", 0.25, 0.25, 0], ["H", "8f", 0.0859, 0.033, 0.7073], ["S", "4e", 0, 0.4097, 0.25], ["O", "4e", 0, 0.8923, 0.25], ["O", "8f", 0.0158, 0.3014, 0.0986], ["O", "8f", 0.1925, 0.4759, 0.8383]], "relaxed_in": "r²SCAN+U (U = 2.5 eV on Fe)", "starting_structure": "a measured one from the Crystallography Open Database"}, "values": {"neel_temperature_K": 21, "mean_field_temperature_K": 32, "curie_weiss_temperature_K": -28, "model_keeps_the_order": true, "magnon_bandwidth_meV": 4.3, "fastest_magnon_speed_km_per_s": 1.9, "slowest_magnon_speed_km_per_s": 1.4, "mean_spins_with_what_they_induce_μB": {"Fe": 4.0}, "chief_couplings": [{"pair": "Fe–Fe", "distance_Å": 3.88, "neighbours": 2, "spins": "opposed", "J_meV": -2.42}, {"pair": "Fe–Fe", "distance_Å": 5.19, "neighbours": 2, "spins": "opposed", "J_meV": -1.18}, {"pair": "Fe–Fe", "distance_Å": 5.19, "neighbours": 2, "spins": "opposed", "J_meV": -0.02}, {"pair": "Fe–Fe", "distance_Å": 5.41, "neighbours": 4, "spins": "parallel", "J_meV": 0.13}, {"pair": "Fe–Fe", "distance_Å": 6.2, "neighbours": 2, "spins": "opposed", "J_meV": -0.21}, {"pair": "Fe–Fe", "distance_Å": 6.98, "neighbours": 2, "spins": "parallel", "J_meV": 0.0}]}, "measured": ["Measured: Néel temperature 29.6 K (szomolnokite, magnetic order-disorder transition, Mössbauer spectroscopy)."], "ground_state": {"method": "r²SCAN+U", "program": "dft", "energy_above_hull_meV_per_atom": 0, "magnetic_order": "antiferromagnetic"}, "notes_on_the_results": {"notes": ["They are fitted to E = −Σ J e·e over pairs of unit vectors, so a positive J favours parallel spins. There are 7 couplings, out to 7.6 Å, which take in those of longer bonds. Of the couplings, 1 is too small to tell from none, and taken as none. The fit has no separate term for one bond within that reach. The fit misses the energies by 0.00 meV per spin, where those energies span 7.7 meV per spin.", "All of one atom's couplings add up to: Fe +8.16 meV. In such a sum each counts as positive where it favours this order. In the model, parallel spins lie 7.6 meV per spin above this order, with the structure held.", "In the model this order is stable against every small turn, so no spiral, canting or other order lies lower."]}, "run_times": {"this_property": ["r²SCAN+U single point, 15 runs (spin-polarised): from 8 s (36 atoms, 36 k-points) to 27 s (36 atoms, 30 k-points) on 16 vCPUs, summing to 4.4 min.", "r²SCAN+U single point (18 atoms, 63 k-points, spin-polarised): 21 s on 4 vCPUs (AMD EPYC).", "UppASD, classical Heisenberg Monte Carlo temperature scan with the model's ground state and spin waves (4 spins and 28 couplings per cell, supercells of some thousands of spins): 23 s on 16 vCPUs (AMD EPYC).", "Together these used 77 vCPU-minutes."]}}